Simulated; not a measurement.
{"formula": "Cs2U3(HPO3)4(PO4)2", "space_group": "C2/m", "property": "electric field gradients and quadrupole couplings", "method": {"name": "r²SCAN+U (U = 1 eV on uranium)", "program": "dft", "known_error": "In our tests on 74 crystals, none a known magnet or with a U, 83 quadrupole couplings lay typically 10% from the measured ones, but small ones can be far off, and in four salts with nearly degenerate d orbitals Fe's Mössbauer splittings were mostly 1.6 to 3 times too large."}, "notes": ["The gradients are for atoms at rest. Vzz is the tensor's principal value of largest size. A coupling is the size of eQVzz/h, for the isotope's tabulated quadrupole moment Q (Stone, IAEA, INDC(NDS)-0833, 2021). A site's number counts its element's sites in the structure's order.", "Spin–orbit coupling is left out, which can move the gradients at and beside U. In our tests it moved some heavy elements' by next to nothing, and Bi's in Bi₂Se₃ by over half.", "The gradients are those of the magnetic state, whose order, uneven filling of the orbitals or slight distortion can give a site a gradient or an asymmetry that the structure's symmetry forbids. Where it makes a site's atoms differ, the largest is given. An NQR line leaves out the hyperfine field of that order, which would split it.", "Our tests had no ²H. Where water or a CH₃, NH₃ or NH₄ group turns, a measured coupling is an average, and can be far smaller.", "The remaining notes are on the crystal's structure and ground state.", "The ground state's moments on uranium are the spins alone, without the orbital moments that spin–orbit coupling brings. The real moments on uranium, and their order, may be quite different, or they may vanish.", "In our tests on UO₂, CeO₂ and CeF₃, the gap in r²SCAN+U was about 1 to 3 eV too narrow (against the measured gaps in Chen and Kaltsoyannis, J. Phys. Chem. C 126, 11426, 2022; Lukens et al., Chemical Science, 2023; and Itoh et al., Journal of Luminescence, 2009).", "With spin–orbit coupling a gap in r²SCAN+U is usually too narrow, so it needn't be nearer the real one than the gap without.", "r²SCAN+U can choose the wrong magnetic order, or give one to a crystal that really has none."], "caution": "Some of these results are doubtful; see the notes after them.", "values": {"sites": {"Cs": {"Vzz_1e21_V_per_m2": 3.92, "asymmetry": 0.52, "isotope": "133Cs", "quadrupole_coupling_size_MHz": 0.325, "highest_NQR_line_MHz": 0.068}, "U1": {"Vzz_1e21_V_per_m2": null}, "U2": {"Vzz_1e21_V_per_m2": null}, "H1": {"Vzz_1e21_V_per_m2": 1.69, "asymmetry": 0.01, "isotope": "2H", "quadrupole_coupling_size_MHz": 0.117, "highest_NQR_line_MHz": 0.088}, "H2": {"Vzz_1e21_V_per_m2": 1.7, "asymmetry": 0.01, "isotope": "2H", "quadrupole_coupling_size_MHz": 0.117, "highest_NQR_line_MHz": 0.088}, "P1": {"Vzz_1e21_V_per_m2": -1.86, "asymmetry": 0.62}, "P2": {"Vzz_1e21_V_per_m2": -1.04, "asymmetry": 0.22}, "P3": {"Vzz_1e21_V_per_m2": 1.88, "asymmetry": 0.9}, "O1": {"Vzz_1e21_V_per_m2": 8.44, "asymmetry": 0.17, "Vzz_axis": "towards a neighbouring P", "isotope": "17O", "quadrupole_coupling_size_MHz": 5.23, "highest_NQR_line_MHz": 1.56}, "O2": {"Vzz_1e21_V_per_m2": 6.52, "asymmetry": 0.13, "Vzz_axis": "towards a neighbouring P", "isotope": "17O", "quadrupole_coupling_size_MHz": 4.03, "highest_NQR_line_MHz": 1.21}, "O3": {"Vzz_1e21_V_per_m2": 7.11, "asymmetry": 0.27, "Vzz_axis": "along a (towards a neighbouring P)", "isotope": "17O", "quadrupole_coupling_size_MHz": 4.4, "highest_NQR_line_MHz": 1.3}, "O4": {"Vzz_1e21_V_per_m2": 8.15, "asymmetry": 0.18, "Vzz_axis": "towards a neighbouring P", "isotope": "17O", "quadrupole_coupling_size_MHz": 5.04, "highest_NQR_line_MHz": 1.5}, "O5": {"Vzz_1e21_V_per_m2": 8.36, "asymmetry": 0.09, "Vzz_axis": "towards a neighbouring P", "isotope": "17O", "quadrupole_coupling_size_MHz": 5.18, "highest_NQR_line_MHz": 1.55}, "O6": {"Vzz_1e21_V_per_m2": 8.5, "asymmetry": 0.13, "Vzz_axis": "towards a neighbouring P", "isotope": "17O", "quadrupole_coupling_size_MHz": 5.26, "highest_NQR_line_MHz": 1.57}, "O7": {"Vzz_1e21_V_per_m2": 7.69, "asymmetry": 0.26, "Vzz_axis": "towards a neighbouring P", "isotope": "17O", "quadrupole_coupling_size_MHz": 4.76, "highest_NQR_line_MHz": 1.41}}}, "structure": {"cell": {"a": 25.889, "b": 5.639, "c": 7.663, "beta": 99.49}, "sites": [["Cs", "4i", 0.1697, 0, 0.079], ["U", "2a", 0, 0, 0], ["U", "4i", 0.3206, 0, 0.4257], ["H", "4i", 0.0561, 0, 0.5854], ["H", "4i", 0.4632, 0, 0.345], ["P", "4i", 0.0853, 0, 0.4467], ["P", "4i", 0.2438, 0, 0.6875], ["P", "4i", 0.4314, 0, 0.178], ["O", "4i", 0.0453, 0, 0.2752], ["O", "4i", 0.2296, 0, 0.4837], ["O", "4i", 0.3038, 0, 0.7267], ["O", "4i", 0.3747, 0, 0.2021], ["O", "8j", 0.0541, 0.2762, 0.9174], ["O", "8j", 0.1181, 0.2247, 0.4622], ["O", "8j", 0.2201, 0.2213, 0.7636]], "relaxed_in": "r²SCAN+U (U = 1 eV on uranium)", "starting_structure": "a measured one from the Crystallography Open Database"}, "ground_state": {"method": "r²SCAN+U", "program": "dft", "energy_above_hull_meV_per_atom": 0, "magnetic_order": "ferromagnetic", "kind_of_order_is_decided_in_this_method": false}, "notes_on_the_results": {"notes": ["In 10²¹ V/m², Vzz comes out as +4.16 (asymmetry 0.02) at U1 and +22.3 (asymmetry 0.53) at U2. That isn't given as a value, since the f shell may be partly filled, and this calculation can't be relied on for which of its orbitals are filled.", "By Löwdin's projections, O1's p orbital along the axis of Vzz holds 1.53 electrons, and the two across it 1.76 each on average; O5's p orbital along the axis of Vzz holds 1.53 electrons, and the two across it 1.76 each on average; O6's p orbital along the axis of Vzz holds 1.53 electrons, and the two across it 1.76 each on average. These counts move charge from anions to cations, so they compare only between sites with like neighbours, and to about 0.03 electron. In our tests such counts followed large changes of a gradient, but not always those of about 10%.", "Where the asymmetry is near 1, Vzz's sign and axis say little.", "The remaining notes are on the crystal's structure and ground state.", "The magnetic order is undecided, since the lowest states are too close to rank with confidence.", "The electrons with a U may settle in several states, and this is the lowest that a search found in this cell."]}, "run_times": {"this_property": ["r²SCAN+U single point with electric field gradients (35 atoms, 80 k-points, spin-polarised): 68 s on 16 vCPUs (AMD EPYC).", "r²SCAN+U single point (35 atoms, 80 k-points, spin-polarised): 98 s on 16 vCPUs (AMD EPYC).", "Together these used 44 vCPU-minutes."]}}